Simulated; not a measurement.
{"formula": "NiPt2Se6", "space_group": "C2/m", "property": "one free layer's structure and bands, and the energy to peel it off the crystal", "method": {"name": "r²SCAN+rVV10, with HSE06 for the gap that is marked so", "program": "dft", "known_error": "In our tests its exfoliation energies lay within the wide scatter of measurements for three crystals and 35% under the one measurement for a fourth, the gaps of 11 monolayers were on average a fifth narrower than tunnelling spectra give on a substrate (which itself narrows them), and the ionisation energies of three dichalcogenides were within 0.15 eV of the usual values on a substrate, so that with the narrow gaps their affinities came out 0.4 to 0.6 eV too large, while wide-gap BN's ionisation energy was 1.5 eV too small. Those tests were all without HSE06."}, "notes": ["Here k is in the reciprocal vectors of the layer's cell.", "The layer's other figures leave out spin–orbit coupling.", "The shortest contact between the crystal's layers is Se–Se.", "The layer was relaxed with about 14 Å of vacuum between its images, keeping its symmetry, and wasn't tested for distortions or unstable vibrations. Its cell is converged to about 0.3% by its stress, with any steps made between relaxations in fixed cells.", "The space group and the ground state are the bulk crystal's, as are the sizes of the errors in the later notes, though their warnings about the method hold for the layer too."], "caution": "Some of these results are doubtful; see the notes after them.", "values": {"exfoliation_energy_meV_per_Å2": 20.7, "exfoliation_energy_meV_per_atom": 79, "exfoliation_energy_from_a_better_stacking_meV_per_Å2": 23.5, "layer_band_gap_eV": 0.8, "layer_gap_is_direct": null, "layer_least_direct_gap_eV": 0.89, "layer_least_direct_gap_at": "a point near k = (0, 0.3)", "layer_band_gap_hse06_eV": 1.14, "layer_band_gap_with_spin_orbit_eV": 0.62, "layer_ionisation_energy_eV": 5.69, "layer_electron_affinity_eV": 4.89, "layer_magnetic_order": "none", "layer_thickness_between_outermost_nuclei_Å": 2.68, "layer_strain_when_freed_percent": {"least": -0.3, "greatest": -0.2}, "layer_spacing_in_the_crystal_Å": 5.7, "shortest_contact_between_layers_Å": 3.69}, "structure": {"free_layer": {"layer_group_in_its_standard_setting": "c2/m11", "cell": {"a": 3.618, "b": 9.582, "gamma": 100.88}, "columns": ["element", "x", "y", "height_Å"], "atoms": [["Ni", 0.0, 0.0, 0.0], ["Pt", 0.6647, 0.3295, -0.007], ["Pt", 0.3353, 0.6705, 0.007], ["Se", 0.7778, 0.5557, -1.338], ["Se", 0.1059, 0.2118, -1.314], ["Se", 0.4492, 0.8985, -1.257], ["Se", 0.5508, 0.1015, 1.257], ["Se", 0.8941, 0.7882, 1.314], ["Se", 0.2222, 0.4443, 1.338]], "relaxed_in": "r²SCAN+rVV10"}, "bulk_crystal": {"cell": {"a": 11.581, "b": 3.628, "c": 10.14, "beta": 113.79}, "sites": [["Ni", "2a", 0, 0, 0], ["Pt", "4i", 0.3363, 0, 0.6705], ["Se", "4i", 0.0031, 0, 0.237], ["Se", "4i", 0.3259, 0, 0.4181], ["Se", "4i", 0.3514, 0, 0.923]], "relaxed_in": "r²SCAN+rVV10", "starting_structure": "a calculated one from the Alexandria database"}}, "ground_state": {"method": "r²SCAN+rVV10", "program": "dft", "energy_above_hull_meV_per_atom": 30, "magnetic_order": "none"}, "notes_on_the_results": {"notes": ["By an estimate from runs of rigid layers, the crystal would gain 2.7 meV/Å² by sliding its layers to another stacking.", "The layer's gap comes out indirect, with its valence top at Γ and its conduction bottom at a point near k = (0, 0.34), but by under 0.1 eV, too little for the method to settle.", "In HSE06, by the DFT code, at the same positions and without spin–orbit coupling, the layer's gap is 1.14 eV, indirect by 0.14 eV. The crystal's gap in HSE06 is 0.17 eV.", "In the DFT code's r²SCAN+rVV10, the layer's gap is 0.62 eV with spin–orbit coupling and 0.80 eV without.", "The remaining notes are on the crystal's structure and ground state.", "The ground state's bands, in r²SCAN+rVV10, touch or overlap only slightly, and that functional can close a real gap.", "Spin–orbit coupling takes the ground state's density of states at the Fermi level from 0.11 to 0.14 per eV per atom."]}, "run_times": {"this_property": ["r²SCAN+rVV10 single point, 12 runs (9 atoms): from 16 s (90 k-points, cell with vacuum) to 51 s (1,080 k-points) on 16 vCPUs (AMD EPYC), summing to 8.0 min.", "r²SCAN+rVV10 single point, 2 runs (9 atoms): 18 s (36 k-points, cell with vacuum) and 18 s (20 k-points) on 4 vCPUs (AMD EPYC).", "r²SCAN+rVV10 relaxation in a fixed cell, 4 runs (9 atoms, 90 k-points, cell with vacuum): from 23 s to 25 s (both of those: 5 steps) on 16 vCPUs (AMD EPYC), summing to 94 s.", "r²SCAN+rVV10 single point with band energies, 4 runs (9 atoms, 36 k-points, cell with vacuum): from 20 s (bands at 72 k-points) to 23 s (bands at 98 k-points) on 16 vCPUs (AMD EPYC), summing to 86 s.", "r²SCAN+rVV10 single point with band energies, 2 runs (9 atoms, 36 k-points, bands at 11 k-points, cell with vacuum): 19 to 30 s each on 4 vCPUs (AMD EPYC).", "HSE06 single point with band energies (9 atoms, 20 k-points, bands at 8 k-points): 44 s on 32 vCPUs (AMD EPYC).", "HSE06 single point with band energies, 4 runs (9 atoms, 108 k-points): from 48 s (bands at 6 k-points) to 56 s (bands at 10 k-points) on 16 vCPUs (AMD EPYC), summing to 3.5 min.", "HSE06 single point (9 atoms, 20 k-points): 1.9 min on 32 vCPUs (AMD EPYC).", "HSE06 single point (9 atoms, 108 k-points): 3.1 min on 16 vCPUs (AMD EPYC).", "r²SCAN+rVV10+SOC single point with band energies, 2 runs (9 atoms, 20 k-points): 20 s (bands at 13 k-points) and 39 s (with a search for the band edges over many further k-points) on 16 vCPUs (AMD EPYC).", "Together these used 6.5 vCPU-hours."]}}